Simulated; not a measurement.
{"material": "amorphous SiO₂/largely crystalline HfO₂ with an oxide layer of 75% Gd and 25% Ba", "family": "dipole layers between amorphous silica and largely crystalline hafnia", "design": {"dopant": "Ba", "codopant": "Gd", "share": 75}, "added_cations_1e14_per_cm2": {"Ba": 1.81, "Gd": 5.44}, "method": "Learned potentials made this structure. NEP89 quenched the two films, and PET-MAD relaxed them, and then, with every mass set to 25 u, melted the middle of the stack at 5000 K, held it at 3200 K for 4.5 ps, cooled it to 1400 K in 9 ps and then to 100 K, and relaxed it. r²SCAN in VASP at 420 eV (PAW, Γ point, dipole correction) then relaxed it for up to 12 steps, towards 0.12 eV/Å. Atoms tagged 0 stayed where the potentials put them, and those tagged 2 moved as one body. A threshold shift is the vacuum step of a blank, which is the same stack with a layer of HfO₂, less this stack's. The learned potential is poor for open 4f shells, so it melted Y in place of Gd, and only the DFT relaxation tells the two apart. There Gd is trivalent, with its 4f electrons held in the core, so their levels are left out of the gap. Our DFT code has no PAW file of Eu, Gd or Yb with 4f in the core, so VASP calculated these cells. The undoped ones are our DFT code's.", "check_against_measurements": "This method missed its check: for six elements, differences between mean shifts were 0.32 V off, where 0.25 was allowed and predicting no change gives 0.44. That supports a large change's direction, and not its size. The other quantities are unchecked. No measured shift was compared for Ba. Measured with Gd alone, in other stacks: about −0.35 V from a cap of unknown dose, though +0.11 V without the gate's silicon overlayer (Caraveo-Frescas et al., Applied Physics Letters, 2012).", "limits": "There is no silicon channel, gate metal or fixed charge, and the layer was put at the interface by hand. The potentials have no explicit long-range electrostatics. PET-MAD's energies favour large dipoles more than r²SCAN's do, so it probably exaggerates differences between layers. The slab's free faces can set its gap. The melt's height is fixed by an assumed volume for each oxide, which the added thickness mostly repeats.", "note": "This is one small glass. Its step scatters from glass to glass by 0.6 to 1.2 V, depending on the layer, so only the mean of many is a prediction. A state's shares are of its weight inside VASP's PAW spheres, and another division would give other shares.", "zero_of_the_shifts": "The blank only adds HfO₂ to HfO₂, which should shift nothing, yet its vacuum step lies 0.26 ± 0.05 V from that of the stack with no layer, for an unknown cause. So the zero of these shifts is unsure by about that much, and those from the blank were mostly more negative than the measured ones.", "threshold_shift_of_all_cells_V": {"mean": -0.857, "standard_error": 0.074, "cells": 128, "mean_from_the_stack_with_no_layer": -0.592}, "r2SCAN": {"vacuum_step_hafnia_less_silica_eV": 1.021, "slab_gap_eV": 3.191, "highest_filled_state_shares": {"O": 0.94, "Si": 0.0, "Hf": 0.06, "Gd": 0.0, "Ba": 0.0}, "lowest_empty_state_shares": {"O": 0.6, "Si": 0.35, "Hf": 0.0, "Gd": 0.02, "Ba": 0.03}, "threshold_shift_V": -2.038, "largest_force_left_eV_per_angstrom": 0.089, "dopants": {"Ba": {"effective_coordination_number": 5.35, "oxygen_bond_angstrom": 2.747, "share_of_its_oxygens_on_Si": 0.62, "share_of_its_oxygens_on_Hf": 0.38}, "Gd": {"effective_coordination_number": 5.42, "oxygen_bond_angstrom": 2.311, "share_of_its_oxygens_on_Si": 0.42, "share_of_its_oxygens_on_Hf": 0.62}}, "Si_O_Si_bridges": 43, "oxygens_on_one_Si": 10, "O_O_bonds": 0}, "structure_from_the_learned_potentials": {"cell_angstrom": [10.5, 10.5, 29.0], "elements": "O Si O O O Si Si Si Si O O Si O O O O Si O O O O O O Si O Si O O O O O Si O O O O Si O O Si O O Si O Si Si O O O Si Si Si Si O Si Si O Si O O O Si Si O O O O O O O O O O Hf O O O Hf Hf Hf O O O Hf O O O O Hf Hf Hf Hf O Hf Hf O O O O O Hf Hf O O O Hf Hf Hf O O O O O O O Hf O O O O O O O Hf O O Hf Hf Hf O O Hf O O O O Hf O O O O O O Hf Gd Gd Gd O Gd O O O O O Gd O O Gd O O Ba O Ba", "tags": "1001110111111100000110001101011101111010101110000101000111010000011100012222111221212111111121221122212122212222111211122112121221112211221122121111111111111111111", "positions_angstrom": [[1.609, 10.264, 11.725], [4.524, 10.298, 5.814], [1.972, 4.996, 6.36], [3.506, 0.047, 9.907], [2.239, 7.786, 12.612], [0.299, 4.999, 14.163], [3.104, 3.962, 6.931], [6.8, 8.507, 12.446], [5.762, 7.375, 9.91], [0.849, 8.123, 10.412], [6.163, 6.521, 15.672], [1.127, 8.728, 11.901], [0.875, 3.745, 13.343], [7.536, 4.526, 10.898], [4.598, 0.019, 7.452], [3.506, 0.895, 5.151], [0.924, 6.164, 6.826], [7.426, 4.479, 6.208], [9.435, 8.549, 8.524], [7.986, 7.418, 12.585], [7.318, 9.942, 11.916], [1.912, 10.171, 6.756], [0.801, 6.593, 8.395], [9.848, 1.529, 6.159], [10.229, 8.635, 12.683], [5.396, 7.834, 15.14], [3.828, 8.836, 5.59], [7.11, 1.894, 10.833], [4.62, 3.964, 6.264], [1.81, 3.922, 16.361], [4.652, 6.204, 9.702], [10.329, 7.478, 9.354], [3.237, 8.404, 8.109], [4.999, 3.71, 10.596], [5.076, 9.066, 16.108], [9.718, 4.7, 15.306], [3.049, 0.596, 11.41], [7.57, 10.186, 7.408], [6.128, 3.24, 12.885], [2.565, 8.672, 6.635], [9.281, 1.221, 12.29], [9.697, 3.078, 6.565], [6.496, 3.31, 11.33], [5.768, 7.738, 11.472], [2.775, 6.624, 13.632], [2.15, 1.126, 6.034], [9.974, 0.565, 7.472], [9.91, 5.659, 6.442], [6.497, 2.114, 6.795], [4.753, 4.654, 9.28], [7.138, 0.727, 6.224], [8.178, 0.696, 11.252], [8.919, 4.444, 6.914], [8.658, 4.427, 8.532], [4.135, 9.626, 8.737], [8.133, 5.454, 9.714], [5.454, 8.781, 9.197], [9.401, 7.396, 13.341], [6.092, 4.233, 8.41], [2.564, 2.151, 11.571], [2.488, 2.455, 6.93], [8.942, 10.105, 8.29], [6.124, 3.7, 6.866], [1.508, 7.546, 6.152], [8.492, 1.073, 5.379], [7.127, 6.68, 9.341], [8.755, 0.177, 9.799], [9.49, 6.293, 10.134], [3.309, 4.565, 8.396], [6.03, 0.002, 5.278], [0.724, 1.404, 5.302], [3.219, 5.362, 12.755], [3.599, 2.761, 22.031], [5.349, 3.877, 22.312], [0.102, 5.287, 21.83], [5.342, 5.248, 23.781], [9.222, 6.627, 19.877], [8.423, 0.108, 18.46], [7.269, 3.126, 19.065], [7.102, 1.294, 23.422], [7.1, 0.038, 21.84], [1.804, 3.824, 20.167], [1.848, 10.498, 23.794], [5.218, 10.442, 17.748], [7.097, 8.011, 22.022], [4.487, 4.072, 15.462], [3.785, 6.329, 17.915], [1.545, 8.453, 17.428], [0.022, 8.172, 19.261], [3.465, 7.533, 19.605], [10.468, 5.024, 19.8], [0.144, 2.89, 17.011], [3.588, 5.288, 21.83], [3.32, 2.406, 16.478], [8.853, 3.876, 22.315], [8.846, 5.251, 23.782], [1.854, 8.96, 20.119], [6.673, 1.241, 18.76], [8.855, 10.498, 23.792], [5.35, 10.499, 23.795], [5.347, 9.129, 22.322], [3.588, 2.897, 19.721], [3.596, 0.037, 21.838], [5.32, 7.629, 20.306], [0.102, 2.761, 22.033], [3.593, 6.539, 23.416], [1.85, 3.878, 22.318], [2.128, 10.326, 18.408], [0.101, 0.039, 21.834], [0.096, 8.013, 22.026], [5.353, 2.441, 23.841], [1.842, 7.692, 23.845], [0.007, 10.183, 18.381], [6.961, 3.953, 17.257], [8.985, 2.157, 18.142], [3.601, 1.292, 23.422], [9.599, 7.671, 17.521], [3.858, 7.391, 14.59], [6.824, 6.261, 18.243], [1.852, 2.441, 23.849], [5.347, 7.689, 23.844], [4.075, 3.66, 17.971], [2.883, 1.889, 14.539], [7.094, 6.542, 23.411], [10.244, 4.826, 17.806], [7.092, 5.287, 21.826], [5.255, 5.116, 17.051], [8.848, 9.129, 22.318], [0.102, 1.29, 23.422], [3.899, 9.131, 18.621], [8.811, 3.869, 20.172], [7.209, 7.596, 19.645], [7.104, 2.762, 22.028], [8.843, 7.691, 23.842], [1.299, 10.004, 14.533], [1.401, 6.505, 19.324], [1.845, 9.129, 22.319], [3.595, 8.012, 22.031], [6.772, 9.21, 18.474], [3.829, 1.063, 19.077], [1.846, 5.249, 23.792], [8.851, 2.442, 23.848], [8.794, 9.113, 20.053], [0.095, 6.543, 23.415], [0.696, 1.432, 13.521], [1.706, 6.07, 17.096], [10.33, 9.332, 16.079], [5.458, 3.541, 20.155], [3.444, 10.143, 14.643], [6.072, 8.622, 13.878], [8.403, 10.326, 16.552], [5.224, 1.406, 16.319], [1.646, 1.902, 17.937], [4.078, 0.221, 12.569], [3.974, 3.367, 13.354], [9.273, 7.595, 14.925], [10.22, 1.792, 15.437], [8.456, 6.115, 16.634], [1.549, 6.103, 14.663], [10.144, 5.974, 12.977], [7.481, 2.003, 15.213], [3.085, 0.258, 16.71], [1.306, 4.559, 10.958]]}, "structure_after_r2SCAN": {"cell_angstrom": [10.5, 10.5, 29.0], "elements": "O Si O O O Si Si Si Si O O Si O O O O Si O O O O O O Si O Si O O O O O Si O O O O Si O O Si O O Si O Si Si O O O Si Si Si Si O Si Si O Si O O O Si Si O O O O O O O O O O Hf O O O Hf Hf Hf O O O Hf O O O O Hf Hf Hf Hf O Hf Hf O O O O O Hf Hf O O O Hf Hf Hf O O O O O O O Hf O O O O O O O Hf O O Hf Hf Hf O O Hf O O O O Hf O O O O O O Hf Gd Gd Gd O Gd O O O O O Gd O O Gd O O Ba O Ba", "tags": "1001110111111100000110001101011101111010101110000101000111010000011100012222111221212111111121221122212122212222111211122112121221112211221122121111111111111111111", "positions_angstrom": [[1.565, 10.358, 11.596], [4.524, 10.298, 5.814], [1.972, 4.996, 6.36], [3.483, 0.087, 9.831], [2.253, 7.947, 12.576], [0.285, 5.052, 14.027], [3.104, 3.962, 6.931], [6.754, 8.547, 12.376], [5.75, 7.383, 9.885], [0.871, 8.151, 10.382], [6.119, 6.562, 15.569], [1.105, 8.83, 11.862], [0.897, 3.824, 13.191], [7.527, 4.538, 10.884], [4.598, 0.019, 7.452], [3.506, 0.895, 5.151], [0.924, 6.164, 6.826], [7.426, 4.479, 6.208], [9.435, 8.549, 8.524], [7.954, 7.462, 12.418], [7.237, 9.978, 11.812], [1.912, 10.171, 6.756], [0.801, 6.593, 8.395], [9.848, 1.529, 6.159], [10.174, 8.7, 12.575], [5.362, 7.886, 15.071], [3.828, 8.836, 5.59], [7.042, 1.919, 10.722], [4.62, 3.964, 6.264], [1.709, 3.95, 16.139], [4.643, 6.221, 9.647], [10.339, 7.492, 9.36], [3.237, 8.404, 8.109], [4.985, 3.741, 10.594], [5.025, 9.115, 16.03], [9.672, 4.712, 15.128], [3.002, 0.7, 11.3], [7.57, 10.186, 7.408], [6.139, 3.244, 12.859], [2.565, 8.672, 6.635], [9.184, 1.292, 12.221], [9.697, 3.078, 6.565], [6.483, 3.321, 11.309], [5.692, 7.767, 11.435], [2.758, 6.708, 13.515], [2.15, 1.126, 6.034], [9.974, 0.565, 7.472], [9.91, 5.659, 6.442], [6.497, 2.114, 6.795], [4.751, 4.664, 9.276], [7.138, 0.727, 6.224], [8.103, 0.735, 11.19], [8.919, 4.444, 6.914], [8.658, 4.427, 8.532], [4.135, 9.626, 8.737], [8.129, 5.466, 9.714], [5.464, 8.784, 9.15], [9.357, 7.434, 13.207], [6.092, 4.233, 8.41], [2.504, 2.244, 11.367], [2.488, 2.455, 6.93], [8.942, 10.105, 8.29], [6.124, 3.7, 6.866], [1.508, 7.546, 6.152], [8.492, 1.073, 5.379], [7.118, 6.685, 9.326], [8.743, 0.2, 9.77], [9.483, 6.31, 10.107], [3.309, 4.565, 8.396], [6.03, 0.002, 5.278], [0.724, 1.404, 5.302], [3.198, 5.485, 12.585], [3.522, 2.859, 21.822], [5.272, 3.976, 22.103], [0.025, 5.386, 21.621], [5.265, 5.347, 23.572], [9.133, 6.703, 19.677], [8.335, 0.178, 18.315], [7.208, 3.174, 18.95], [7.024, 1.393, 23.213], [7.022, 0.136, 21.631], [1.722, 3.923, 19.967], [1.77, 10.597, 23.585], [5.147, 10.523, 17.625], [7.019, 8.11, 21.814], [4.427, 4.186, 15.35], [3.745, 6.454, 17.803], [1.501, 8.557, 17.257], [-0.058, 8.258, 19.115], [3.392, 7.649, 19.47], [10.398, 5.12, 19.621], [0.054, 2.959, 16.834], [3.51, 5.387, 21.622], [3.228, 2.462, 16.375], [8.775, 3.975, 22.106], [8.768, 5.35, 23.573], [1.761, 9.056, 19.939], [6.595, 1.307, 18.621], [8.777, 10.597, 23.583], [5.272, 10.598, 23.586], [5.269, 9.228, 22.113], [3.51, 3.009, 19.57], [3.519, 0.135, 21.629], [5.242, 7.746, 20.133], [0.024, 2.86, 21.824], [3.515, 6.638, 23.207], [1.772, 3.977, 22.11], [2.035, 10.393, 18.232], [0.023, 0.137, 21.625], [0.018, 8.111, 21.817], [5.276, 2.54, 23.632], [1.764, 7.79, 23.636], [-0.091, 10.241, 18.21], [6.867, 4.011, 17.172], [8.897, 2.221, 17.964], [3.523, 1.39, 23.213], [9.573, 7.733, 17.363], [3.842, 7.429, 14.499], [6.717, 6.339, 18.118], [1.774, 2.54, 23.64], [5.27, 7.787, 23.635], [3.913, 3.802, 17.815], [2.821, 1.945, 14.426], [7.017, 6.64, 23.202], [10.207, 4.887, 17.634], [7.014, 5.386, 21.617], [5.195, 5.203, 16.983], [8.77, 9.228, 22.109], [0.024, 1.389, 23.213], [3.82, 9.263, 18.513], [8.76, 3.955, 19.98], [7.127, 7.68, 19.506], [7.026, 2.861, 21.819], [8.765, 7.79, 23.634], [1.253, 10.046, 14.344], [1.319, 6.608, 19.173], [1.768, 9.228, 22.11], [3.517, 8.111, 21.823], [6.694, 9.289, 18.352], [3.734, 1.223, 18.842], [1.768, 5.348, 23.583], [8.773, 2.54, 23.64], [8.717, 9.187, 19.887], [0.018, 6.642, 23.206], [0.64, 1.506, 13.416], [1.679, 6.152, 16.951], [10.228, 9.422, 15.917], [5.385, 3.65, 19.951], [3.41, 10.181, 14.514], [6.067, 8.674, 13.819], [8.266, 10.386, 16.417], [5.131, 1.491, 16.196], [1.524, 1.946, 17.725], [4.054, 0.369, 12.444], [3.942, 3.47, 13.305], [9.191, 7.624, 14.782], [10.12, 1.794, 15.306], [8.41, 6.148, 16.521], [1.519, 6.168, 14.511], [10.128, 6.033, 12.838], [7.399, 2.103, 15.156], [3.015, 0.321, 16.559], [1.344, 4.555, 10.826]]}, "run_times": ["melt and quench of 2 cells with the learned potential PET-MAD, 64 runs (163 atoms): 2,073 to 5,103 s each on 4 vCPUs (AMD EPYC, Intel Xeon).", "r²SCAN relaxation in VASP, 128 runs (163 atoms): 1,079 to 4,768 s each on 16 vCPUs (AMD EPYC, Intel Xeon).", "HSE06 single point in VASP, 4 runs (163 atoms): 1,829 to 2,457 s each on 16 vCPUs (AMD EPYC, Intel Xeon)."]}